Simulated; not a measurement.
{"formula": "Pb3MgNb2O9", "space_group": "Cm", "property": "relaxed structure and formation energy", "method": {"name": "r²SCAN", "program": "dft", "known_error": "On oxides and halides in our tests, it missed measured formation enthalpies by 0.07 eV per atom and volumes by 1% on average. Its competing phases and elements may have used any of our builds. Put on one zero, their energies agreed within 0.13 meV per atom in nine of ten, but about one magnetic run in fifty ended in another state."}, "notes": ["A learned potential took the relaxation's first steps, and DFT finished it. No distortion of lower symmetry was looked for, except any that an order of spins or orbitals brings, so the crystal may be unstable against one.", "The values with spin–orbit coupling rest on a further run, with no atom moved. All the others leave it out. In our tests on four compounds of Pb, formation energies lay 0.12 eV per atom below measured enthalpies on average without the coupling, and 0.03 below with it.", "The hull is built from a list of measured and predicted phases of these elements, in the same method. Most of those were relaxed by a learned potential and then loosely by DFT, which in a few left the potential's cell as it was.", "In our tests the cohesive energies of 22 transition metals missed by 0.4 eV per atom on average, and a compound carries its elements' errors in proportion.", "Without spin–orbit coupling, which lowers free atoms of Tl, Pb, Bi and Po, the cohesive energy is too high.", "A label such as Pb1 counts that element's sites, in the structure's order.", "The formation energy is relative to fcc Pb, hcp Mg, bcc Nb and O₂ molecules.", "Our list of phases has no other structure of this formula, so none was compared.", "The relaxed crystal is itself among the listed phases, one from the Materials Project.", "The gap in r²SCAN is typically 20 to 30% too narrow, by our tests."], "values": {"formation_energy_eV_per_atom": -2.305, "energy_above_hull_meV_per_atom": 16, "cohesive_energy_eV_per_atom": 5.55, "band_gap_eV": 2.66, "gap_is_direct": false, "least_direct_gap_eV": 3.0, "density_g_per_cm3": 7.98, "volume_Å3_per_atom": 13.54, "magnetic_order": "none", "formation_energy_with_spin_orbit_eV_per_atom": -2.244, "band_gap_with_spin_orbit_eV": 2.65, "least_direct_gap_with_spin_orbit_eV": 2.97, "dimensions_of_bonding": 3, "is_polar": true, "nearest_neighbours_Å": {"Nb–O": 1.84, "Mg–O": 2.03, "Pb–O": 2.36}, "neighbours": {"Pb1": "7 O (3 at 2.37 to 2.40 and 4 at 2.89 to 2.91 Å) [distorted PbO₃ trigonal pyramid; 2 more O at 3.12 Å]", "Pb2": "8 O at 2.36 to 2.95 Å [2 more O at 3.15 to 3.23 Å]", "Mg": "6 O at 2.03 to 2.18 Å [MgO₆ octahedron, angles 79 to 99°]", "Nb": "6 O (5 at 1.84 to 2.03 and 1 at 2.34 Å) [NbO₆ octahedron, uneven bonds, angles 80 to 100°]", "O1": "2 Mg at 2.03 and 2.18 Å and 3 Pb (1 at 2.37 and 2 at 2.49 Å)", "O2": "2 Nb at 1.84 and 2.34 Å (178° apart) and 3 Pb (1 at 2.85, 1 at 2.91 and 1 at 2.93 Å)", "O3": "2 Nb at 1.99 and 2.03 Å (161° apart) and 2 Pb at 2.75 and 2.91 Å", "O4": "1 Nb at 1.95 Å, 1 Mg at 2.08 Å and 3 Pb (1 at 2.36, 1 at 2.89 and 1 at 2.95 Å)", "O5": "1 Nb at 1.97 Å, 1 Mg at 2.17 Å and 2 Pb at 2.40 and 2.47 Å"}, "shortest_distances_of_other_pairs_Å": {"Pb–Mg": 3.11, "Pb–Nb": 3.45, "Pb–Pb": 3.55, "Nb–Nb": 3.96, "Mg–Nb": 4.0}, "lowest_mixture_of_other_formulas": [{"formula": "Pb14Nb10O39", "space_group": "Amm2", "share_of_atoms": 0.84, "formation_energy_eV_per_atom": -2.252, "structure_is_from": "the Materials Project"}, {"formula": "MgO", "space_group": "Fm-3m", "share_of_atoms": 0.133, "formation_energy_eV_per_atom": -2.973, "structure_is_from": "the Materials Project"}, {"formula": "PbO", "space_group": "P4/nmm", "share_of_atoms": 0.027, "formation_energy_eV_per_atom": -1.248, "structure_is_from": "the Materials Project"}], "energy_above_that_mixture_meV_per_atom": 16}, "measured": ["Measured on Pb3MgNb2O9 (alloy, Pm-3m): band gap 3.41 eV (spectroscopic ellipsometry).", "Measured on Pb3MgNb2O9 (Pm-3m): density 7.8 g/cm³ (296 K, unpoled).", "Measured on Pb3MgNb2O9 (perovskite, Pm-3m): density 8.12 g/cm³ (theoretical density)."], "structure": {"cell": {"a": 5.682, "b": 17.074, "c": 4.186, "beta": 90.5}, "sites": [["Pb", "2a", 0, 0, 0], ["Pb", "4b", 0.0498, 0.3554, 0.9903], ["Mg", "2a", 0.5464, 0, 0.4427], ["Nb", "4b", 0.0597, 0.1691, 0.4614], ["O", "2a", 0.5858, 0, 0.9249], ["O", "4b", 0.0566, 0.1676, 0.9012], ["O", "4b", 0.2919, 0.2544, 0.3874], ["O", "4b", 0.311, 0.0929, 0.3991], ["O", "4b", 0.3245, 0.414, 0.3852]], "relaxed_in": "r²SCAN", "before_relaxation": {"source": "a calculated one from the Materials Project", "space_group": "Cm", "cell": {"a": 5.741, "b": 17.257, "c": 4.29, "beta": 90.53}, "sites": [["Pb", "2a", 0, 0, 0], ["Pb", "4b", 0.0506, 0.3559, 0.9878], ["Mg", "2a", 0.546, 0, 0.4378], ["Nb", "4b", 0.0585, 0.1692, 0.455], ["O", "2a", 0.5841, 0, 0.9142], ["O", "4b", 0.0535, 0.1674, 0.8887], ["O", "4b", 0.2856, 0.2552, 0.3766], ["O", "4b", 0.309, 0.0924, 0.3893], ["O", "4b", 0.3206, 0.4141, 0.3728]]}}, "notes_on_the_results": {"notes": ["Through its 7 O, Pb1 shares faces with 2 Pb, 1 Mg and 2 Nb, edges with 2 Pb and 1 Mg, and corners with 2 Pb, 1 Mg and 2 Nb. Through its 8 O, Pb2 shares faces with 1 Pb, 1 Mg and 2 Nb, edges with 1 Pb, 1 Mg and 2 Nb, and corners with 8 Pb and 1 Nb. Through its 6 O, Mg shares faces with 3 Pb, edges with 3 Pb, and corners with 1 Pb, 2 Mg (Mg–O–Mg 168°) and 4 Nb. Through its 6 O, Nb shares faces with 3 Pb, edges with 2 Pb, and corners with 2 Pb, 2 Mg and 4 Nb (Nb–O–Nb 161 to 178°).", "No moments survive from a start with parallel spins.", "The band gap is indirect, from the zone-boundary point k = (0.5, 0.5, 0) to the zone-boundary point k = (0, 0, 0.5). The least direct gap lies at the zone-boundary point k = (0, 0, 0.5). Here k is in the reciprocal axes of the conventional cell."]}, "run_times": {"relaxation_and_ground_state": ["The learned potential PET-MAD, first guess at the structure, which DFT may not use (15 atoms): 19 s on 4 vCPUs (AMD EPYC).", "r²SCAN single point, 2 runs (15 atoms): 21 s (32 k-points) and 39 s (48 k-points, spin-polarised) on 4 vCPUs (Intel Xeon).", "r²SCAN single point (15 atoms, 216 k-points): 6 s on 16 vCPUs (AMD EPYC).", "r²SCAN relaxation (15 atoms, 48 k-points, 7 steps): 16 s on 16 vCPUs (Intel Xeon).", "r²SCAN single point with band energies (15 atoms, 48 k-points, bands at 86 k-points): 9 s on 16 vCPUs (AMD EPYC).", "r²SCAN single point with band energies (15 atoms, 48 k-points, bands at 13 k-points): 31 s on 4 vCPUs (Intel Xeon).", "r²SCAN+SOC single point with band energies (15 atoms, 32 k-points, bands at 11 k-points): 11 s on 16 vCPUs (Intel Xeon).", "Together these used 19 vCPU-minutes."]}}